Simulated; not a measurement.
{"formula": "Mn4Ta2O9", "space_group": "Cc", "property": "spontaneous polarisation and its reversal", "method": {"name": "r²SCAN+U (U = 1.7 eV on Mn), by the Berry phase along a path from a relaxed non-polar structure, at 0 K", "program": "The DFT code, with our own scripts for that structure, the path, the branch and the barrier", "known_error": "The error of these figures isn't known, since our tests against measurement counted no such run."}, "notes": ["Of six far references that were found, DFT was given only the two that a learned potential, PET-OMat, chose after relaxing each itself. No value here is the potential's.", "References were sought only in the crystal's primitive cell. An antipolar order that needs a larger cell wasn't tried, and could lie far lower, even below the crystal.", "The search can miss a real ferroelectric, as in our tests it did NaNO₂, which reverses by turning its groups.", "The values leave out spin–orbit coupling.", "The remaining notes are on the crystal's structure and ground state.", "In our tests on oxides of divalent Mn or Ni, the gap in r²SCAN with a U was mostly too narrow, by up to 1.8 eV.", "r²SCAN+U can choose the wrong magnetic order, or give one to a crystal that really has none."], "caution": "Some of these results are doubtful; see the notes after them.", "structure": {"cell": {"a": 9.92, "b": 5.327, "c": 13.251, "beta": 92.79}, "sites": [["Mn", "4a", 0, -0.0058, 0], ["Mn", "4a", 0.0289, 0.0125, 0.2393], ["Mn", "4a", 0.2041, 0.4998, 0.5748], ["Mn", "4a", 0.372, 0.0146, 0.4094], ["Ta", "4a", 0.1578, 0.4838, 0.8413], ["Ta", "4a", 0.3209, 0.0086, 0.1664], ["O", "4a", 0.0317, 0.2047, 0.8692], ["O", "4a", 0.0776, 0.3527, 0.4581], ["O", "4a", 0.1455, 0.1301, 0.1074], ["O", "4a", 0.204, 0.3015, 0.716], ["O", "4a", 0.2377, 0.1903, 0.2981], ["O", "4a", 0.3024, 0.3596, 0.9237], ["O", "4a", 0.3579, 0.1878, 0.5515], ["O", "4a", 0.4056, 0.3137, 0.1335], ["O", "4a", 0.4686, 0.1135, 0.7604]], "relaxed_in": "r²SCAN+U (U = 1.7 eV on Mn)", "starting_structure": "a calculated one from the Materials Project"}, "values": {"spontaneous_polarisation_μC_per_cm2": null, "switching_barrier_upper_bound_meV_per_atom": null, "polar_well_depth_upper_bound_meV_per_atom": null, "ideal_switching_field_upper_bound_MV_per_cm": null}, "ground_state": {"method": "r²SCAN+U", "program": "dft", "energy_above_hull_meV_per_atom": 15, "magnetic_order": "antiferromagnetic"}, "notes_on_the_results": {"notes": ["This run failed a check, so its figures are only in these notes, as calculated, and aren't given as values. The route that was found is so long and so high that it says little of the crystal's own polarisation.", "The polarisation came out as 119 μC/cm², along [−1 0 −0.12]. The polarisation is the change from the reference, a non-polar structure halfway to the reversed crystal, on the one branch that the Berry phase follows over 18 points of a path from there to the crystal, which are interpolated and not relaxed. It is the charge that this route carries, and one that moves other atoms, or turns whole molecules, can give another size or the opposite sign.", "Relaxed with its symmetry held, the reference has space group C2/c, and came out 94.0 meV per atom above the crystal.", "With its own axes and origin, it has a = 10.427 Å, b = 5.711 Å, c = 12.547 Å and beta = 90.67°, with Mn at 8f (0.0671, 0.0828, 0.3712), Mn at 8f (0.2214, 0.4599, 0.8524), Ta at 8f (0.0823, 0.4754, 0.6156), O at 4e (0, 0.3518, 0.25), O at 8f (0.0521, 0.2564, 0.8557), O at 8f (0.1072, 0.3704, 0.4712), O at 8f (0.124, 0.2001, 0.0879) and O at 8f (0.2319, 0.3538, 0.6819).", "From the reference to the crystal, the crystal's sites move along the polarisation by Mn1 +1.61, Mn2 +0.04, Mn3 +0.98, Mn4 −0.17, Ta1 +0.06, Ta2 +1.66, O1 −0.02, O2 +0.07, O3 −0.15, O4 −0.18, O5 −0.29, O6 +0.09, O7 −0.09, O8 +0.52 and O9 +0.05 Å, measured from the mean of the O atoms. The largest shift in any direction is 1.98 Å, of Mn.", "Barrier to reversal: at most 709 meV per atom, at 41% of the way from the crystal to the reference. The points between the two are interpolated and not relaxed, so the hump may be far smaller or absent on a better path, and another route could be easier. Without the hump, the barrier would be the reference's own height.", "Ideal switching field: at most 407 MV/cm, from the path's steepest slope of the energy against the polarisation, with the whole crystal turning over at once. Real crystals switch at far lower fields, by moving the walls between domains, if they don't break down first.", "The path has a gap at every point that was calculated, and the reference's is 2.96 eV.", "The search found only far references, which take a large shear, or a shift of over 1.2 Å for some atom or 0.56 Å as a root mean square. A real crystal may well not switch by so long a route.", "A path with a barrier of over 300 meV per atom doesn't show that a field could reverse the crystal.", "The remaining notes are on the crystal's structure and ground state.", "The crystal lies 15 meV per atom above another structure of this formula, one from the Materials Project in space group P-3c1."]}, "run_times": {"this_property": ["The learned potential PET-OMat, screening of polarisation-switching paths (30 atoms, 6 paths): 78 s on 4 vCPUs (AMD EPYC).", "r²SCAN+U relaxation, 4 runs (30 atoms, spin-polarised): from 16 s (30 k-points, 2 steps) to 72 s (32 k-points, 16 steps) on 16 vCPUs (AMD EPYC), summing to 2.9 min.", "r²SCAN+U single point, 2 runs (30 atoms, spin-polarised): 30 s (120 k-points) and 46 s (112 k-points) on 16 vCPUs (AMD EPYC).", "r²SCAN+U single point with band energies, 2 runs (30 atoms, 120 k-points, spin-polarised): 49 s (bands at 59 k-points) and 85 s (bands at 110 k-points) on 16 vCPUs (AMD EPYC).", "r²SCAN+U single point with Berry-phase polarisation, 20 runs (30 atoms, 50 k-points, spin-polarised): 21 to 53 s each on 16 vCPUs, summing to 11 min.", "Together these used 4.7 vCPU-hours."]}}